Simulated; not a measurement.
{"formula": "Sc4In2CN", "space_group": "P-3m1", "property": "electric field gradients and quadrupole couplings", "method": {"name": "r²SCAN", "program": "dft", "known_error": "In our tests on 74 crystals, 83 quadrupole couplings of various elements lay typically 10% from the measured ones, and within 25% four times in five, though small ones can be far off."}, "notes": ["The gradients are for atoms at rest. Vzz is the tensor's principal value of largest size. A coupling is the size of eQVzz/h, for the isotope's tabulated quadrupole moment Q (Stone, IAEA, INDC(NDS)-0833, 2021). A site's number counts its element's sites in the structure's order.", "Spin–orbit coupling is left out, which can move the gradients at and beside In. In our tests it moved some heavy elements' by next to nothing, and Bi's in Bi₂Se₃ by over half."], "caution": "Some of these results are doubtful; see the notes after them.", "values": {"sites": {"Sc1": {"Vzz_1e21_V_per_m2": 1.42, "asymmetry": 0.0, "isotope": "45Sc", "quadrupole_coupling_size_MHz": 7.56, "highest_NQR_line_MHz": 1.62}, "Sc2": {"Vzz_1e21_V_per_m2": 1.15, "asymmetry": 0.0, "isotope": "45Sc", "quadrupole_coupling_size_MHz": 6.13, "highest_NQR_line_MHz": 1.31}, "In": {"Vzz_1e21_V_per_m2": -30.1, "asymmetry": 0.0, "Vzz_axis": "along c", "isotope": "115In", "quadrupole_coupling_size_MHz": 561, "highest_NQR_line_MHz": 93.5}, "C": {"Vzz_1e21_V_per_m2": 0.55, "asymmetry": 0.0}, "N": {"Vzz_1e21_V_per_m2": 0.08, "asymmetry": 0.0, "isotope": "14N", "quadrupole_coupling_size_MHz": 0.041, "highest_NQR_line_MHz": 0.031}}}, "structure": {"cell": {"a": 3.307, "c": 15.052}, "sites": [["Sc", "2d", "1/3", "2/3", 0.0817], ["Sc", "2d", "1/3", "2/3", 0.4207], ["In", "2d", "1/3", "2/3", 0.7469], ["C", "1a", 0, 0, 0], ["N", "1b", 0, 0, 0.5]], "relaxed_in": "r²SCAN", "starting_structure": "a calculated one from the Open Quantum Materials Database"}, "ground_state": {"method": "r²SCAN", "program": "dft", "energy_above_hull_meV_per_atom": 59, "magnetic_order": "none"}, "notes_on_the_results": {"notes": ["By Löwdin's projections, In's p orbital along the axis of Vzz holds 1.17 electrons, and the two across it 0.62 each on average. These counts move charge from anions to cations, so they compare only between sites with like neighbours, and to about 0.03 electron. In our tests such counts followed large changes of a gradient, but not always those of about 10%.", "At Sc1, Sc2, C and N, a coarser mesh of k-points may change the gradient by up to a quarter, or by 0.04 × 10²¹ V/m² where it is small."]}, "run_times": {"this_property": ["r²SCAN single point with electric field gradients, 2 runs (8 atoms): 9 s (1,805 k-points) and 19 s (3,042 k-points) on 16 vCPUs (AMD EPYC).", "r²SCAN single point (8 atoms, 900 k-points): 19 s on 4 vCPUs (AMD EPYC).", "Together these used 8.7 vCPU-minutes."]}}